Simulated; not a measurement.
{"formula": "EuLu2F8", "space_group": "C2/m", "property": "orbital make-up of the electronic states", "method": {"name": "r²SCAN, with Löwdin's projections of the states", "program": "our DFT code", "known_error": "In our tests on 61 crystals, our DFT code and VASP agreed within 0.05 eV on a centre and 1 point on a share nine times in ten, but another choice of orbitals often changes a share by 10 to 60% of itself, and typically moves a centre by 0.1 eV, or by 0.3 for an early metal's d and 0.7 for a metal's p."}, "notes": ["Our DFT code projects the states on free atoms' orbitals, made orthogonal by Löwdin's method, and our own script averages over energy, so counts and shares are approximate.", "A shell's centre is the mean energy of the middle 80% of its filled states, over all its element's atoms, and its marks are the means around their 10% and 90% points. Its count includes its share of the bonds, so a formally empty shell has one too.", "What a shell has below the lowest energy that is counted, as in the 2s bands of N, O and F, is left out, so its count can be short.", "Energies are from the valence-band top, and states are counted down to −12 eV. A shell may have gaps between its marks, so its centre is a mean and needn't be a level. Weight in a distant band can pull a mark far out, and the centre too.", "The shares of the highest filled and the lowest empty state are means over any states that are degenerate with them. Those within 0.3 eV can differ, since a flatter band nearby can outweigh that state.", "The d shells of Eu and Lu are wide enough to take in part of the neighbours' states, so their weight in the filled states can be too high.", "r²SCAN puts Lu's filled 4f levels too high, so their centre is too shallow.", "These states are calculated without spin–orbit coupling, which would split Eu 4f and Lu 4f.", "The remaining notes are on the crystal's structure and ground state.", "r²SCAN can make the volume of a compound of divalent Eu 5% too small.", "r²SCAN puts europium's filled 4f states too high, so the real gap may be much wider than r²SCAN's.", "r²SCAN can choose the wrong magnetic order, or give one to a crystal that really has none."], "caution": "Some of these results are doubtful; see the notes after them.", "values": {"filled_shells": {"Eu 5d": {"electrons_per_atom": 0.6, "centre_eV": -8.42, "lower_mark_eV": -9.4, "upper_mark_eV": -7.0}, "Eu 4f": {"electrons_per_atom": 7.0, "centre_eV": -0.04, "lower_mark_eV": -0.1, "upper_mark_eV": 0.0}, "Lu 5d": {"electrons_per_atom": 0.9, "centre_eV": -8.77, "lower_mark_eV": -9.5, "upper_mark_eV": -7.3}, "Lu 4f": {"electrons_per_atom": 14.0, "centre_eV": -6.18, "lower_mark_eV": -6.9, "upper_mark_eV": -6.0}, "F 2p": {"electrons_per_atom": 5.6, "centre_eV": -7.91, "lower_mark_eV": -9.3, "upper_mark_eV": -6.6}}, "shares_within_0.3_eV_of_the_valence_band_top_percent": {"Eu 4f": 99}, "shares_within_0.3_eV_of_the_conduction_band_bottom_percent": {"Lu 5d": 30, "F 2p": 2, "Eu 5d": 1, "the rest": 67}, "shares_of_the_highest_filled_state_percent": {"Eu 4f": 99, "F 2p": 1}, "shares_of_the_lowest_empty_state_percent": {"Lu 5d": 23, "F 2p": 1, "the rest": 76}, "other_spins_edge_below_the_valence_band_top_eV": 5.74, "other_spins_edge_above_the_conduction_band_bottom_eV": 0.17, "top_and_bottom_have_opposite_spins": false}, "structure": {"cell": {"a": 6.8, "b": 10.117, "c": 4.153, "beta": 101.19}, "sites": [["Eu", "2a", 0, 0, 0], ["Lu", "4h", 0, 0.3225, 0.5], ["F", "4g", 0, 0.2518, 0], ["F", "4i", 0.3841, 0, 0.2111], ["F", "8j", 0.1888, 0.1365, 0.5708]], "relaxed_in": "r²SCAN", "starting_structure": "a calculated one from the Alexandria database"}, "ground_state": {"method": "r²SCAN", "program": "our DFT code", "energy_above_hull_meV_per_atom": 6, "magnetic_order": "ferromagnetic", "kind_of_order_is_decided_in_this_method": false}, "notes_on_the_results": {"notes": ["The rest of the states lies in shells that aren't named, such as most elements' outer s, or in no orbital, as between the atoms. At the conduction-band bottom it is so large that the named shells are a poor description. Most metals' empty p shells aren't projected on, so their neighbours' counts and shares take in part of that weight.", "The remaining notes are on the crystal's structure and ground state.", "The magnetic order is undecided, since the lowest states are too close to rank with confidence.", "The gap depends on the order: in r²SCAN and on the same k-points, another state, with opposed spins and no net moment, has a gap that is 0.08 eV wider."]}, "run_times": {"this_property": ["Our DFT code, r²SCAN single point with density of states (11 atoms, 150 k-points, 1,400-point k-mesh for the density of states, spin-polarised): 88 s on 16 vCPUs (Intel Xeon)."]}}